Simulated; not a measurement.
{"formula": "Y3Pt2Sn3", "space_group": "P-62m", "property": "relaxed structure and formation energy", "method": {"name": "r²SCAN", "program": "our DFT code", "known_error": "On alloys and other crystals with few anions or none in our tests, it missed measured formation enthalpies by 0.05 eV per atom and volumes by 1.5% on average. Its competing phases and elements may have used any of our builds. Put on one zero, their energies agreed within 0.13 meV per atom in nine of ten, but about one magnetic run in fifty ended in another state."}, "notes": ["A learned potential took the relaxation's first steps, and DFT finished it. No distortion of lower symmetry was looked for, except any that an order of spins or orbitals brings, so the crystal may be unstable against one.", "The values with spin–orbit coupling rest on a further run, with no atom moved. All the others leave it out. In our tests on six compounds, our DFT code and VASP differed by 0.01 eV per atom on average in the coupling's effect on the formation energy.", "The hull is built from a list of measured and predicted phases of these elements, in the same method. Most of those were relaxed by a learned potential and then loosely by DFT, which in a few left the potential's cell as it was.", "In our tests the cohesive energies of 22 transition metals missed by 0.4 eV per atom on average, and a compound carries its elements' errors in proportion.", "The states at the Fermi level are averaged over about 0.1 eV.", "The formation energy is relative to hcp Y (ferromagnetic in r²SCAN, unlike the real metal; the moments lower that metal by about 40 meV per Y atom), fcc Pt and grey Sn.", "Our list of phases has no other structure of this formula, so none was compared.", "r²SCAN puts grey tin, the reference for Sn, about 0.1 eV per atom too far below white tin, the metal (against the real difference in Mehl et al., arXiv:2010.07168). So a metal's formation energy can be about 0.1 eV too high for each Sn atom, as our fit to measured intermetallics also finds, with a wide scatter. That changes its energy above the hull only where elemental Sn is a competing phase."], "values": {"formation_energy_eV_per_atom": -1.033, "energy_above_hull_meV_per_atom": 67, "cohesive_energy_eV_per_atom": 5.22, "band_gap_eV": 0.0, "states_at_fermi_level_per_eV_per_atom": 0.41, "unenhanced_sommerfeld_coefficient_mJ_per_K2_per_mol_of_atoms": 0.97, "density_g_per_cm3": 8.96, "volume_Å3_per_atom": 23.47, "magnetic_order": "none", "formation_energy_with_spin_orbit_eV_per_atom": -1.017, "band_gap_with_spin_orbit_eV": 0.0, "states_at_fermi_level_with_spin_orbit_per_eV_per_atom": 0.42, "dimensions_of_bonding": 3, "is_polar": false, "nearest_neighbours_Å": {"Pt–Sn": 2.91, "Y–Pt": 2.98}, "neighbours": {"Y": "4 Pt at 2.98 Å and 6 Sn (2 at 3.24 and 4 at 3.27 Å)", "Pt": "3 Sn at 2.91 Å and 6 Y at 2.98 Å", "Sn": "2 Pt at 2.91 Å (98° apart), 6 Y (2 at 3.24 and 4 at 3.27 Å) and 2 Sn at 3.28 Å"}, "shortest_distances_of_other_pairs_Å": {"Y–Y": 3.75, "Pt–Pt": 3.75}, "lowest_mixture_of_other_formulas": [{"formula": "YPtSn", "space_group": "P-62m", "share_of_atoms": 0.75, "formation_energy_eV_per_atom": -1.183, "structure_is_by_analogy": true}, {"formula": "YSn", "space_group": "Cmcm", "share_of_atoms": 0.25, "formation_energy_eV_per_atom": -0.853, "structure_is_by_analogy": true}], "energy_above_that_mixture_meV_per_atom": 67}, "structure": {"cell": {"a": 7.6, "c": 3.754}, "sites": [["Y", "3f", 0.4037, 0, 0], ["Pt", "2d", "1/3", "2/3", 0.5], ["Sn", "3g", 0.7508, 0, 0.5]], "relaxed_in": "r²SCAN", "before_relaxation": {"source": "a calculated one from the Alexandria database", "space_group": "P-62m", "cell": {"a": 7.621, "c": 3.776}, "sites": [["Y", "3f", 0.4071, 0, 0], ["Pt", "2d", "1/3", "2/3", 0.5], ["Sn", "3g", 0.7557, 0, 0.5]]}}, "notes_on_the_results": {"notes": ["No lower state came from starting with parallel or opposed spins."]}, "run_times": {"relaxation_and_ground_state": ["The learned potential PET-MAD, first guess at the structure, which DFT may not use (8 atoms): 11 s on 4 vCPUs (Intel Xeon).", "Our DFT code, r²SCAN single point, 9 runs: from 7 s (8 atoms, 360 k-points, light settings) to 26 s (8 atoms, 250 k-points, spin-polarised, light settings) on 4 vCPUs, summing to 2.6 min.", "Our DFT code, r²SCAN single point, 3 runs (16 atoms, spin-polarised, light settings): from 12 s (5×5×5 k-mesh) to 26 s (180 k-points) on 16 vCPUs (AMD EPYC), summing to 61 s.", "Our DFT code, r²SCAN relaxation (8 atoms, 250 k-points, 6 steps): 43 s on 4 vCPUs (Intel Xeon).", "Our DFT code, r²SCAN relaxation (8 atoms, 637 k-points, 5 steps): 9 s on 16 vCPUs (AMD EPYC).", "Our DFT code, r²SCAN single point with band energies (8 atoms, 297 k-points, bands at 132 k-points): 10 s on 16 vCPUs (AMD EPYC).", "Our DFT code, r²SCAN single point with density of states (8 atoms, 128 k-points, 1,024-point k-mesh for the density of states): 25 s on 4 vCPUs (Intel Xeon).", "Our DFT code, r²SCAN+SOC single point with density of states (8 atoms, 128 k-points, 1,024-point k-mesh for the density of states): 14 s on 16 vCPUs (AMD EPYC).", "Together these used 41 vCPU-minutes."]}}